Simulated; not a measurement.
{"formula": "C20H18N4O12S2", "space_group": "P-1", "property": "refractive index and optical absorption", "method": {"name": "r²SCAN+rVV10 by independent particles, moved to HSE06's gap, without excitons, local fields, phonons or spin–orbit coupling", "program": "dft", "known_error": "In our tests on three crystals of molecules or rare-gas atoms the refractive index was 6 to 9% too high, partly because their relaxed cells are denser than the measured ones."}, "notes": ["Local fields, which are strong in a molecule or a molecular ion, would lower the index most along its bonds, and can halve the birefringence, though they hardly changed a carbonate's.", "The onsets rest on HSE06's gap, which is too narrow in such crystals, and leave out excitons, which lower a real edge and so take back much of that error, or reverse it. In our two tests, that gap lay 0.3 and 0.4 eV above the measured edge of absorption.", "Coordinates of k are in the reciprocal axes of the conventional cell.", "The remaining notes are on the crystal's structure and ground state.", "In a crystal of molecules, the gap in r²SCAN+rVV10 was typically 35 to 45% narrower than by G₀W₀ in our tests."], "structure": {"cell": {"a": 5.204, "b": 8.257, "c": 12.538, "alpha": 87.94, "beta": 90.51, "gamma": 87.08}, "sites": [["C", "2i", 0.0169, 0.4192, 0.0223], ["C", "2i", 0.0292, 0.8042, 0.8795], ["C", "2i", 0.1826, 0.1725, 0.0584], ["C", "2i", 0.2419, 0.1294, 0.5817], ["C", "2i", 0.3329, 0.6706, 0.6199], ["C", "2i", 0.3306, 0.6795, 0.4216], ["C", "2i", 0.3531, 0.1737, 0.6758], ["C", "2i", 0.3449, 0.179, 0.4837], ["C", "2i", 0.4399, 0.7239, 0.5179], ["C", "2i", 0.4318, 0.7309, 0.3257], ["H", "2i", 0.084, 0.528, 0.6808], ["H", "2i", 0.076, 0.0554, 0.5826], ["H", "2i", 0.1137, 0.8815, 0.8202], ["H", "2i", 0.165, 0.6059, 0.4242], ["H", "2i", 0.2813, 0.5951, 0.865], ["H", "2i", 0.3113, 0.0672, 0.0529], ["H", "2i", 0.2717, 0.1359, 0.7514], ["H", "2i", 0.3456, 0.3358, 0.9408], ["H", "2i", 0.3397, 0.175, 0.3343], ["O", "2i", 0.0598, 0.5935, 0.2302], ["O", "2i", 0.1457, 0.5702, 0.6112], ["O", "2i", 0.2354, 0.132, 0.3938], ["O", "2i", 0.231, 0.8348, 0.1445], ["O", "2i", 0.4128, 0.7156, 0.7067], ["O", "2i", 0.4785, 0.5793, 0.147], ["N", "2i", 0.1299, 0.6511, 0.9037], ["N", "2i", 0.2071, 0.3119, -0.0012], ["S", "2i", 0.2874, 0.6825, 0.2041]], "relaxed_in": "r²SCAN+rVV10", "starting_structure": "a measured one from the Crystallography Open Database"}, "values": {"refractive_index_at_long_wavelengths": 1.79, "electronic_permittivity": 3.19, "refractive_index_at_589_nm": 1.84, "refractive_index_at_589_nm_by_polarisation": {"at 38° from a": 1.7, "at 48° from c": 1.83, "at 42° from c": 1.99}, "birefringence_at_long_wavelengths": 0.249, "birefringence_at_589_nm": 0.287, "abbe_number": 17, "onset_of_direct_absorption_at_1_per_μm_eV": 3.94, "onset_above_band_gap_eV": 0.47, "onset_of_direct_absorption_at_10_per_μm_eV": 3.98, "direct_absorption_at_589_nm_per_μm": 0, "efficiency_of_an_ideal_solar_cell_0.5_μm_thick_by_direct_absorption_percent": 0.2}, "ground_state": {"method": "r²SCAN+rVV10", "program": "dft", "energy_above_hull_meV_per_atom": 194, "magnetic_order": "none"}, "notes_on_the_results": {"notes": ["Every transition is moved up by 0.80 eV, which makes the least direct gap 3.46 eV, as in HSE06. That is also its band gap.", "The transition across r²SCAN+rVV10's least direct gap, at the zone-boundary point k = (0.5, 0.5, 0.5), is weak: its Kane energy 2|p|²/m is 0.01 eV, as a mean over polarisations. The first transition at that point whose mean Kane energy is 1 eV or more lies 0.51 eV higher.", "Direct absorption that is under 1 per μm, but can still matter in a thick piece, begins at the least direct gap of 3.46 eV.", "Some polarisation reaches 1 per μm at 3.92 eV, and at 4.36 eV all of them do, a spread of 0.44 eV. The first polarisation lies at 29° from b and the last at 26° from c, 89° apart.", "Up to 10 eV, the mean ε₂, smoothed by 0.1 eV, has peaks of 3.7 at 4.2 eV, 3.8 at 5.5 eV, 1.9 at 6.5 eV and 1.4 at 9.1 eV.", "The remaining notes are on the crystal's structure and ground state.", "Its volume ends 6% smaller than in the measured structure from which it began. The calculation leaves out thermal and zero-point expansion."]}, "run_times": {"this_property": ["HSE06 single point with band energies (56 atoms, 20 k-points, bands at 6 k-points): 43 s on 32 vCPUs (Intel Xeon).", "r²SCAN+rVV10 single point with independent-particle optics (56 atoms, 36 k-points, 18-point k-mesh for the optics, 234 bands, k·p interpolation between the k-points): 87 s on 16 vCPUs (Intel Xeon).", "r²SCAN+rVV10 single point with independent-particle optics (56 atoms, 36 k-points, 1 k-point for the optics, 78 empty bands): 36 s on 16 vCPUs (Intel Xeon).", "Together these used 56 vCPU-minutes."]}}